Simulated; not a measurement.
{"formula": "CaTaF7", "space_group": "P2_1/m", "property": "refractive index and optical absorption", "method": {"name": "r²SCAN by independent particles, moved to HSE06's gap, without excitons, local fields, phonons or spin–orbit coupling", "program": "dft", "known_error": "In our tests on 54 crystals with direct gaps over 1.2 eV, it missed the refractive index measured below the gap by 3% on average, while Abbe numbers were about a quarter too high, and absorption near the edge was often only half the measured."}, "notes": ["The onsets share the error of HSE06's gap. We have no test on such crystals, and in our tests on other compounds of early transition metals HSE06 was usually wider than the measured gap, mostly an edge of absorption, by 0.4 to 1.0 eV.", "Coordinates of k are in the reciprocal axes of the conventional cell.", "The remaining notes are on the crystal's structure and ground state.", "The gap of a halide in r²SCAN is typically 25 to 35% too narrow, by our tests."], "caution": "The crystal's structure or ground state is in some doubt; see the notes after the results.", "structure": {"cell": {"a": 4.758, "b": 7.04, "c": 6.505, "beta": 94.57}, "sites": [["Ca", "2e", 0.028, 0.25, 0.3208], ["Ta", "2e", 0.4762, 0.25, 0.7805], ["F", "2e", 0.1734, 0.25, 0.9576], ["F", "2e", 0.6041, 0.25, 0.4982], ["F", "2e", 0.6684, 0.25, 0.0602], ["F", "4f", 0.1942, 0.0753, 0.6316], ["F", "4f", 0.3125, 0.5184, 0.2159]], "relaxed_in": "r²SCAN", "starting_structure": "a guess, made by putting other elements into another crystal's structure, and relaxing or resizing it with learned potentials"}, "values": {"refractive_index_at_long_wavelengths": 1.57, "electronic_permittivity": 2.46, "refractive_index_at_589_nm": 1.58, "refractive_index_at_589_nm_by_polarisation": {"along b": 1.58, "along a": 1.58, "perpendicular to the ab plane": 1.59}, "birefringence_at_long_wavelengths": 0.012, "birefringence_at_589_nm": 0.012, "abbe_number": 78, "onset_of_direct_absorption_at_1_per_μm_eV": 7.9, "onset_above_band_gap_eV": 0.11, "onset_of_direct_absorption_at_10_per_μm_eV": 8.26, "direct_absorption_at_589_nm_per_μm": 0, "efficiency_of_an_ideal_solar_cell_0.5_μm_thick_by_direct_absorption_percent": 0.0}, "ground_state": {"method": "r²SCAN", "program": "dft", "energy_above_hull_meV_per_atom": 14, "magnetic_order": "none"}, "notes_on_the_results": {"notes": ["Every transition is moved up by 1.60 eV, which makes the least direct gap 7.88 eV, as in HSE06. The band gap in HSE06 is 7.78 eV, and without phonons nothing is absorbed between the two.", "The transition across r²SCAN's least direct gap, at the zone-boundary point k = (0, 0, 0.5), is weak: its Kane energy 2|p|²/m is 0.06 eV, as a mean over polarisations. The first transition at that point whose mean Kane energy is 1 eV or more lies 1.32 eV higher.", "Some polarisation reaches 1 per μm at 7.88 eV, and at 8.02 eV all of them do, a spread of 0.14 eV. The first polarisation lies along b and the last at 29° from a, 90° apart.", "Up to 15 eV, the mean ε₂, smoothed, has peaks of 2.4 at 9.5 eV and 4.9 at 12.5 eV.", "The remaining notes are on the crystal's structure and ground state.", "The crystal lies 14 meV per atom above another structure of this formula, one from the Materials Project in space group P2_1/c."]}, "run_times": {"this_property": ["HSE06 single point with band energies (18 atoms, 24 k-points, bands at 5 k-points): 24 s on 16 vCPUs (AMD EPYC).", "r²SCAN single point with independent-particle optics, 2 runs (18 atoms, 72 k-points): 23 s (1 k-point for the optics, 55 empty bands) and 4.7 min (73 empty bands) on 4 vCPUs (AMD EPYC).", "Together these used 27 vCPU-minutes."]}}